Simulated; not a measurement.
{"formula": "Y4ScMg3", "space_group": "P4/mmm", "property": "orbital make-up of the electronic states", "method": {"name": "r²SCAN, with Löwdin's projections of the states", "program": "our DFT code", "known_error": "In our tests on 61 crystals, our DFT code and VASP agreed within 0.05 eV on a centre and 1 point on a share nine times in ten, but another choice of orbitals often changes a share by 10 to 60% of itself, and typically moves a centre by 0.1 eV, or by 0.3 for an early metal's d and 0.7 for a metal's p."}, "notes": ["Our DFT code projects the states on free atoms' orbitals, made orthogonal by Löwdin's method, and our own script averages over energy, so counts and shares are approximate.", "A shell's centre is the mean energy of the middle 80% of its filled states, over all its element's atoms, and its marks are the means around their 10% and 90% points. Its count includes its share of the bonds, so a formally empty shell has one too.", "Energies are from the Fermi level, and states are counted down to −17 eV. A shell may have gaps between its marks, so its centre is a mean and needn't be a level. Weight in a distant band can pull a mark far out, and the centre too.", "Densities of states are of both spins, and are converged to about 5%, except beside narrow peaks and in dips. Those at the Fermi level are averaged over about 0.1 eV, so beside a steep edge they take in its tail.", "The rest of the states lies in shells that aren't named, such as most elements' outer s, or in no orbital, as between the atoms. Most metals' empty p shells aren't projected on, so their neighbours' counts and shares take in part of that weight.", "The d shells of Y and Sc are wide enough to take in part of the neighbours' states, so their weight in the filled states and at the Fermi level can be too high."], "caution": "The crystal's structure or ground state is in some doubt; see the notes after the results.", "values": {"filled_shells": {"Y 4d": {"electrons_per_atom": 2.4, "centre_eV": -1.0, "lower_mark_eV": -2.6, "upper_mark_eV": -0.1}, "Sc 3d": {"electrons_per_atom": 1.7, "centre_eV": -0.74, "lower_mark_eV": -1.8, "upper_mark_eV": -0.1}}, "states_at_the_fermi_level_per_eV_per_atom": 1.1, "mean_states_per_eV_per_atom_in_ranges_from_the_fermi_level": {"−1.5 to 0 eV": 0.95, "−0.3 to 0 eV": 1.36, "0 to 0.3 eV": 0.76, "0 to 1.5 eV": 0.93}, "shares_at_the_fermi_level_percent": {"Y 4d": 59, "Sc 3d": 15, "the rest": 26}, "states_at_the_fermi_level_per_eV_per_atom_of_its_element": {"Y 4d": 1.3, "Sc 3d": 1.31}}, "structure": {"cell": {"a": 3.75, "c": 16.017}, "sites": [["Y", "2g", 0, 0, 0.13], ["Y", "2g", 0, 0, 0.378], ["Sc", "1c", 0.5, 0.5, 0], ["Mg", "1d", 0.5, 0.5, 0.5], ["Mg", "2h", 0.5, 0.5, 0.255]], "relaxed_in": "r²SCAN", "starting_structure": "a calculated one from the Alexandria database"}, "ground_state": {"method": "r²SCAN", "program": "our DFT code", "energy_above_hull_meV_per_atom": 22, "magnetic_order": "antiferromagnetic"}, "notes_on_the_results": {"notes": ["Within 1.5 eV of the Fermi level the density of states, per eV and atom and averaged over about 0.1 eV, is highest (1.43) at −0.15 eV. It stays above half of that from −1.18 to +0.18 eV. Within 1.5 eV of the Fermi level it is lowest (0.54) at the lower end of that range.", "The remaining notes are on the crystal's structure and ground state.", "DFT often gives a metal weak moments that the real one lacks, so this one's may not be real."]}, "run_times": {"this_property": ["Our DFT code, r²SCAN single point with density of states, 2 runs (8 atoms, 300 k-points, 1,296-point k-mesh for the density of states, spin-polarised): 74 s to 3.0 min each on 16 vCPUs (AMD EPYC)."]}}